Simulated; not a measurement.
{"material": "amorphous B₅₇La₃₁Al₁₂ oxide", "family": "silicate glasses and oxynitrides", "design": {"base": "B", "second": "La", "second_percent": 31, "third": "Al", "third_percent": 12, "fourth": null, "fourth_percent": 0, "nitrogen": 0}, "nominal_atomic_percent": {"Al": 4.8, "B": 22.8, "La": 12.4, "O": 60.0}, "method": "One cell of this glass, which learned potentials quenched from the melt and DFT then relaxed. One cell's values scatter about the glass's. Springs kept the hot anions from pairing. So fast a quench leaves more disorder than a real glass has, and the composition may really crystallise or unmix. VASP then calculated the cells in r²SCAN+rVV10 at one k-point, without spin. A cell counts as relaxed if no force is over 0.15 eV/Å. A learned potential proposes how the ions follow a strain or a field, and directions in which it slides are pinned. That can leave one cell's modulus a fifth too high. The moduli are Voigt's averages, an upper bound. Neighbours are counted within 1.32 times the cation's usual distance to its three nearest anions, and their means are over the cations. The mean bond length averages each kind of bond's median. The formation energy is from the elements' crystals and molecules, whose runs had their own cutoff and k-meshes, with no correction. The electrons' responses are plain r²SCAN's. The spectrum is of independent electrons on a finer mesh, with the empty bands raised by HSE06's shift. Tauc's line is fitted where α is 30,000 to 200,000 per cm, and no gap is given where it ends well below the cells' lowest transitions. The index is at 633 nm, from ε∞ in a finite field, with that spectrum's dispersion.", "check_against_measurements": {"summary": "Against measurements on dense films and bulk glasses of oxides and oxynitrides, this method's mean error, and its root-mean-square error in a change, were: density 1% low and 5% (45 cases); Young's modulus 18% low and 21% (29 cases); index 1% high and 3% (34 cases); dielectric constant κ 3% low and 37% (76 cases); Tauc gap 13% low and 23% (31 cases, and 1 with no value). Over amorphous materials of all sorts, they were 1% high and 2% for 50 bond lengths, and 1% high and 13% for 53 coordination numbers. No formation energy or thermal conductivity was compared.", "properties": {"density": {"bar": "met", "least_change_taken_as_resolved": "12%"}, "Young's modulus": {"bar": "missed, with an error in a change of 21% (23% among films), against a bar of 11% and 64% for predicting no change", "least_change_taken_as_resolved": "26%"}, "refractive index": {"bar": "missed, with an error in a change of 4.1% among films, against a bar of 3.5% and 19% for predicting no change", "least_change_taken_as_resolved": "7%"}, "dielectric constant κ": {"bar": "missed, with an error in a change of 37% (45% among films), against a bar of 15% and 90% for predicting no change", "least_change_taken_as_resolved": "57%"}, "Tauc gap": {"bar": "missed, with an error in a change of 23%, against a bar of 9% and 39% for predicting no change", "least_change_taken_as_resolved": "26%"}, "mean bond length": {"bar": "missed, with an error in a change of 2.7% among films, against a bar of 2% and 22% for predicting no change", "least_change_taken_as_resolved": "4%"}, "mean coordination number": {"bar": "missed, with an error in a change of 13% (15% among films), against a bar of 10% and 69% for predicting no change", "least_change_taken_as_resolved": "17%"}}}, "known_limit": "In the comparison with measurements, five of nine films with much La or Zr had a calculated κ of 1.6 to 1.8 times the measured one, though two of LaLuO₃ had a third too little. So a rise in κ that comes from adding either may not be real.", "atoms_in_the_cell": {"Al": 4, "B": 23, "La": 13, "O": 60}, "density_g_per_cm3": 4.041, "youngs_modulus_gpa": 63.558, "mean_coordination": 4.725, "mean_bond_length_angstrom": 2.024, "formation_energy_ev_per_atom": -3.091, "static_dielectric_constant": 10.547, "refractive_index": 1.743, "tauc_gap_ev": 6.59, "bulk_modulus_gpa": 56.405, "shear_modulus_gpa": 24.218, "electronic_dielectric_constant": 2.988, "hse06_gap_between_levels_at_gamma_ev": 5.737, "failures": [], "structure_from_the_learned_potential": {"cubic_cell_side_angstrom": 10.88, "positions_angstrom": {"Al": [[0.641, 5.121, 0.84], [8.028, 0.074, 2.452], [10.799, 9.549, 0.436], [2.16, 3.451, 9.675]], "B": [[6.356, 8.518, 8.416], [4.164, 2.451, 4.571], [8.852, 10.719, 10.611], [10.401, 0.967, 3.847], [2.459, 10.285, 1.316], [10.182, 5.906, 4.122], [5.077, 9.409, 6.357], [6.472, 8.472, 0.072], [3.065, 6.482, 7.497], [2.642, 1.031, 8.918], [8.405, 3.784, 7.405], [0.658, 7.221, 10.061], [1.429, 10.264, 4.544], [7.066, 4.462, 2.726], [4.254, 6.513, 2.944], [7.914, 7.659, 6.847], [2.598, 4.785, 2.661], [6.752, 0.999, 0.008], [10.034, 7.039, 1.919], [9.048, 1.415, 7.222], [4.654, 5.163, 9.104], [6.369, 2.052, 3.407], [10.335, 3.477, 4.383]], "La": [[7.935, 10.126, 5.46], [0.179, 9.374, 7.9], [2.387, 7.664, 5.06], [8.188, 5.922, 10.074], [3.754, 7.427, 10.791], [1.71, 2.064, 1.967], [4.813, 10.155, 2.975], [7.066, 7.287, 2.745], [1.543, 1.825, 6.49], [5.234, 3.814, 0.659], [5.695, 5.319, 6.029], [5.736, 2.045, 7.684], [0.195, 5.31, 7.288]], "O": [[9.749, 4.613, 3.87], [10.357, 8.249, 1.51], [9.187, 10.723, 1.069], [4.998, 1.888, 3.544], [1.51, 3.613, 8.067], [6.812, 3.105, 2.621], [7.213, 7.467, 8.132], [5.633, 8.657, 1.106], [0.067, 3.449, 5.565], [9.977, 5.915, 1.099], [3.309, 5.814, 6.337], [6.655, 0.621, 1.322], [9.476, 0.047, 3.64], [6.013, 1.955, 10.271], [9.629, 6.882, 3.255], [0.979, 8.556, 10.131], [5.473, 10.251, 5.36], [3.544, 1.314, 7.906], [2.555, 9.86, 3.948], [5.871, 8.703, 9.686], [10.245, 2.332, 3.541], [4.712, 7.523, 3.722], [6.047, 9.421, 7.443], [7.692, 7.917, 0.232], [7.308, 9.497, 3.189], [9.803, 10.087, 9.871], [1.485, 6.368, 10.801], [0.83, 0.625, 4.152], [10.498, 6.755, 9.309], [2.837, 2.262, 4.438], [3.341, 3.815, 2.089], [7.276, 7.335, 5.712], [10.116, 0.661, 6.829], [3.57, 4.509, 9.955], [4.794, 3.063, 5.602], [1.598, 0.237, 8.542], [7.339, 3.658, 6.611], [4.022, 8.617, 6.415], [3.985, 6.436, 8.537], [3.147, 5.801, 3.439], [0.915, 9.599, 5.605], [1.862, 7.174, 7.587], [7.779, 0.942, 7.058], [2.952, 9.032, 1.337], [3.298, 0.47, 1.62], [8.788, 4.991, 7.956], [5.211, 4.306, 8.146], [1.254, 4.824, 2.464], [6.755, 5.159, 3.835], [2.648, 1.792, 10.073], [9.048, 8.393, 6.906], [1.128, 10.635, 1.114], [9.237, 2.705, 7.738], [7.319, 5.056, 1.509], [0.157, 6.288, 5.08], [5.666, 5.654, 10.067], [4.742, 6.179, 1.737], [7.731, 0.388, 10.084], [7.233, 1.122, 3.799], [0.92, 3.615, 0.065]]}}, "structure_relaxed_by_dft": {"cubic_cell_side_angstrom": 10.866, "positions_angstrom": {"Al": [[0.638, 5.114, 0.845], [8.023, 0.07, 2.458], [10.795, 9.535, 0.435], [2.166, 3.447, 9.677]], "B": [[6.34, 8.506, 8.405], [4.161, 2.444, 4.534], [8.821, 10.677, 10.596], [10.386, 0.953, 3.85], [2.449, 10.283, 1.324], [10.165, 5.898, 4.121], [5.057, 9.412, 6.354], [6.466, 8.489, 0.079], [3.064, 6.48, 7.495], [2.64, 1.012, 8.915], [8.401, 3.774, 7.402], [0.667, 7.212, 10.044], [1.441, 10.25, 4.541], [7.079, 4.462, 2.7], [4.235, 6.522, 2.934], [7.898, 7.64, 6.832], [2.589, 4.787, 2.682], [6.735, 0.998, 0.014], [10.023, 7.03, 1.912], [9.049, 1.408, 7.208], [4.658, 5.153, 9.095], [6.384, 2.06, 3.383], [10.315, 3.468, 4.379]], "La": [[7.919, 10.117, 5.469], [0.184, 9.345, 7.901], [2.39, 7.651, 5.05], [8.174, 5.952, 10.055], [3.74, 7.448, 10.76], [1.682, 2.06, 1.972], [4.812, 10.148, 2.971], [7.049, 7.282, 2.746], [1.563, 1.811, 6.481], [5.205, 3.813, 0.685], [5.682, 5.291, 6.015], [5.723, 2.031, 7.672], [0.207, 5.284, 7.272]], "O": [[9.715, 4.606, 3.88], [10.361, 8.239, 1.506], [9.172, 10.713, 1.069], [5.004, 1.917, 3.499], [1.531, 3.599, 8.059], [6.86, 3.1, 2.598], [7.187, 7.448, 8.117], [5.626, 8.672, 1.114], [0.088, 3.438, 5.551], [9.961, 5.908, 1.086], [3.31, 5.814, 6.329], [6.645, 0.633, 1.334], [9.465, 0.026, 3.648], [6.013, 1.974, 10.264], [9.612, 6.875, 3.251], [1.008, 8.549, 10.124], [5.447, 10.271, 5.363], [3.55, 1.257, 7.893], [2.552, 9.829, 3.925], [5.854, 8.7, 9.677], [10.219, 2.319, 3.543], [4.7, 7.546, 3.702], [6.04, 9.413, 7.431], [7.693, 7.944, 0.236], [7.303, 9.48, 3.197], [9.772, 10.034, 9.863], [1.487, 6.346, 10.778], [0.834, 0.617, 4.14], [10.489, 6.764, 9.285], [2.831, 2.247, 4.395], [3.317, 3.811, 2.098], [7.261, 7.306, 5.696], [10.104, 0.64, 6.8], [3.57, 4.51, 9.955], [4.783, 3.037, 5.585], [1.575, 0.238, 8.545], [7.327, 3.645, 6.616], [4.005, 8.613, 6.42], [3.994, 6.435, 8.531], [3.161, 5.787, 3.473], [0.956, 9.608, 5.633], [1.852, 7.16, 7.582], [7.77, 0.94, 7.068], [2.937, 9.026, 1.334], [3.288, 0.484, 1.624], [8.782, 4.986, 7.956], [5.188, 4.289, 8.124], [1.242, 4.857, 2.481], [6.721, 5.152, 3.808], [2.67, 1.794, 10.062], [9.024, 8.39, 6.9], [1.118, 10.637, 1.118], [9.25, 2.702, 7.721], [7.326, 5.066, 1.484], [0.163, 6.283, 5.075], [5.682, 5.629, 10.053], [4.695, 6.188, 1.713], [7.69, 0.35, 10.07], [7.23, 1.12, 3.798], [0.93, 3.603, 0.084]]}}, "run_times": ["melt and quench on the learned potential PET-MAD-S 1.6 (with VASP's single points, to correct its pressure), 6 runs (100 atoms): 6,269 to 7,016 s each on 4 vCPUs (AMD EPYC).", "r²SCAN+rVV10 relaxation in VASP, 6 runs (100 atoms): 370 to 1,693 s each on 16 vCPUs (AMD EPYC).", "r²SCAN response to a field in VASP, 4 runs (100 atoms): 1,888 to 3,149 s each on 16 vCPUs (AMD EPYC).", "r²SCAN+rVV10 force constants in VASP, 4 runs (100 atoms): 728 to 1,254 s each on 16 vCPUs (AMD EPYC).", "r²SCAN+rVV10 elastic constants in VASP, 6 runs (100 atoms): 1,144 to 1,977 s each on 16 vCPUs (AMD EPYC, Intel Xeon).", "HSE06 levels in VASP, 4 runs (100 atoms): 227 to 319 s each on 16 vCPUs (AMD EPYC).", "r²SCAN optical spectrum in VASP, 4 runs (100 atoms): 625 to 1,813 s each on 16 vCPUs (AMD EPYC, Intel Xeon)."]}